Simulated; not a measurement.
{"series": "Responses to fields and strains: Hf0.5Zr0.5O2 with n Mg on cation sites and n anion vacancies, in a cell of 32 formula units, as a (111) film at 0% strain", "what_changes": "the number n", "about": "These values are gathered from the members' own records, and the series may have further members that aren't given here. A pair of members is compared in the methods that have both. The methods disagree on it if two put it in opposite orders, each by more than any stated margin, and it's otherwise too close to tell if one is within that margin. Signs are counted likewise. A percentage is null where the mean size is within the margin. Agreement between methods doesn't show that they're right.", "quantities": [{"quantity": "the polar phase's static permittivity normal to the film", "methods_and_checks": ["DFT, for one domain at 0 K, from structures that the learned potential PET-MAD proposed. Each functional has its own relaxations. Against measurements, the static permittivity of stress-free cells in r²SCAN+rVV10 had errors of −31 to +145% (8 values) in HfO2 and its alloys and −11 to +27% (6 values) in ZrO2 and its alloys."], "members": [{"member": "n = 0 (Hf16Zr16O64)", "r²SCAN+rVV10": 23.0, "r²SCAN": 23.7, "PBEsol": 24.3, "LDA": 22.8}, {"member": "n = 1 (Zr16Hf15MgO63)", "r²SCAN+rVV10": 23.2, "r²SCAN": 23.9, "PBEsol": 24.5, "LDA": 23.2}, {"member": "n = 2 (Hf15Zr15Mg2O62)", "r²SCAN+rVV10": 23.7, "r²SCAN": 24.0, "PBEsol": 24.8, "LDA": 24.2}], "agreement": {"margin": 0.2, "all methods": {"on_each_member's_sign": {"agree": 3, "disagree": 0}, "on_each_pair's_order": {"agree": 1, "disagree": 0, "too_close_to_tell": 2}}, "r²SCAN against r²SCAN+rVV10": {"on_each_member's_sign": {"agree": 3, "disagree": 0}, "on_each_pair's_order": {"agree": 1, "disagree": 0, "too_close_to_tell": 2}, "mean_difference": 0.567, "mean_absolute_difference_as_percent_of_the_mean_size": 2.4, "mean_absolute_difference_in_changes_between_members_as_percent_of_their_mean_size": 57.1}, "PBEsol against r²SCAN+rVV10": {"on_each_member's_sign": {"agree": 3, "disagree": 0}, "on_each_pair's_order": {"agree": 2, "disagree": 0, "too_close_to_tell": 1}, "mean_difference": 1.23, "mean_absolute_difference_as_percent_of_the_mean_size": 5.3, "mean_absolute_difference_in_changes_between_members_as_percent_of_their_mean_size": 28.6}, "LDA against r²SCAN+rVV10": {"on_each_member's_sign": {"agree": 3, "disagree": 0}, "on_each_pair's_order": {"agree": 2, "disagree": 0, "too_close_to_tell": 1}, "mean_difference": 0.1, "mean_absolute_difference_as_percent_of_the_mean_size": 1.0, "mean_absolute_difference_in_changes_between_members_as_percent_of_their_mean_size": 100.0}}}, {"quantity": "the polar phase's e33, in C/m²", "methods_and_checks": ["DFT, for one domain at 0 K, from structures that the learned potential PET-MAD proposed. Each functional has its own relaxations. Signs are for an axis along the polarisation, as counted from the fluorite structure. This quantity wasn't checked against measurements in HfO2 or ZrO2."], "members": [{"member": "n = 0 (Hf16Zr16O64)", "r²SCAN+rVV10": -1.51, "r²SCAN": -1.37, "PBEsol": -1.44, "LDA": -1.61}, {"member": "n = 1 (Zr16Hf15MgO63)", "r²SCAN+rVV10": -1.36, "r²SCAN": -1.23, "PBEsol": -1.29, "LDA": -1.46}, {"member": "n = 2 (Hf15Zr15Mg2O62)", "r²SCAN": -0.82, "PBEsol": -0.89, "LDA": -0.99}]}, {"quantity": "the polar phase's d33 with its plane clamped, in pm/V", "methods_and_checks": ["DFT, for one domain at 0 K, from structures that the learned potential PET-MAD proposed. Each functional has its own relaxations. Signs are for an axis along the polarisation, as counted from the fluorite structure. This quantity wasn't checked against measurements in HfO2 or ZrO2."], "members": [{"member": "n = 0 (Hf16Zr16O64)", "r²SCAN+rVV10": -2.18, "r²SCAN": -2.38, "PBEsol": -2.06, "LDA": -1.77}, {"member": "n = 1 (Zr16Hf15MgO63)", "r²SCAN+rVV10": -1.82, "r²SCAN": -2.18, "PBEsol": -1.75, "LDA": -1.31}, {"member": "n = 2 (Hf15Zr15Mg2O62)", "r²SCAN": -0.93, "PBEsol": -0.6, "LDA": 0.48}]}, {"quantity": "the tetragonal phase's static permittivity normal to the film, with its fourfold axis at about 55° to the film's normal", "methods_and_checks": ["DFT, for one domain at 0 K, from structures that the learned potential PET-MAD proposed. Each functional has its own relaxations. Against measurements, the static permittivity of stress-free cells in r²SCAN+rVV10 had errors of −31 to +145% (8 values) in HfO2 and its alloys and −11 to +27% (6 values) in ZrO2 and its alloys."], "members": [{"member": "n = 0 (Hf16Zr16O64)", "r²SCAN+rVV10": 66.4, "r²SCAN": 85.7, "PBEsol": 68.5, "LDA": 48.3}, {"member": "n = 1 (Zr16Hf15MgO63)", "r²SCAN+rVV10": 61.3, "r²SCAN": 77.2, "PBEsol": 64.4, "LDA": 44.9}, {"member": "n = 2 (Hf15Zr15Mg2O62)", "note": "In every method the tetragonal cell has distorted with the cell's own period, and only 53 to 71% of the Hf and Zr that could have eight bonds keep them. That can halve its permittivity.", "r²SCAN+rVV10": 31.1, "r²SCAN": 33.8, "PBEsol": 33.7, "LDA": 29.4}], "agreement": {"margin": 0.5, "all methods": {"on_each_member's_sign": {"agree": 3, "disagree": 0}, "on_each_pair's_order": {"agree": 3, "disagree": 0}}, "r²SCAN against r²SCAN+rVV10": {"on_each_member's_sign": {"agree": 3, "disagree": 0}, "on_each_pair's_order": {"agree": 3, "disagree": 0}, "mean_difference": 12.6, "mean_absolute_difference_as_percent_of_the_mean_size": 23.9, "mean_absolute_difference_in_changes_between_members_as_percent_of_their_mean_size": 47.0}, "PBEsol against r²SCAN+rVV10": {"on_each_member's_sign": {"agree": 3, "disagree": 0}, "on_each_pair's_order": {"agree": 3, "disagree": 0}, "mean_difference": 2.6, "mean_absolute_difference_as_percent_of_the_mean_size": 4.9, "mean_absolute_difference_in_changes_between_members_as_percent_of_their_mean_size": 2.8}, "LDA against r²SCAN+rVV10": {"on_each_member's_sign": {"agree": 3, "disagree": 0}, "on_each_pair's_order": {"agree": 3, "disagree": 0}, "mean_difference": -12.1, "mean_absolute_difference_as_percent_of_the_mean_size": 22.8, "mean_absolute_difference_in_changes_between_members_as_percent_of_their_mean_size": 46.5}}}, {"quantity": "the monoclinic phase's static permittivity normal to the film, with its long axis (when stress-free) at about 55° to the film's normal, its twofold axis at about 55° to the film's normal and the normal within its acute angle", "methods_and_checks": ["DFT, for one domain at 0 K, from structures that the learned potential PET-MAD proposed. Each functional has its own relaxations. Against measurements, the static permittivity of stress-free cells in r²SCAN+rVV10 had errors of −31 to +145% (8 values) in HfO2 and its alloys and −11 to +27% (6 values) in ZrO2 and its alloys."], "members": [{"member": "n = 0 (Hf16Zr16O64)", "note": "In every method the monoclinic cell lies 27 to 32% of the way from the pure phase to the tetragonal phase, so its permittivity can be far from an undistorted one's.", "r²SCAN+rVV10": 21.6, "r²SCAN": 22.0, "PBEsol": 22.1, "LDA": 21.0}, {"member": "n = 1 (Zr16Hf15MgO63)", "note": "In every method the monoclinic cell lies 30 to 36% of the way from the pure phase to the tetragonal phase, so its permittivity can be far from an undistorted one's.", "r²SCAN+rVV10": 22.6, "r²SCAN": 22.0, "PBEsol": 22.3, "LDA": 23.0}, {"member": "n = 2 (Hf15Zr15Mg2O62)", "note": "In every method the monoclinic cell lies 35 to 43% of the way from the pure phase to the tetragonal phase, so its permittivity can be far from an undistorted one's.", "r²SCAN+rVV10": 24.9, "r²SCAN": 22.4, "PBEsol": 23.7}], "agreement": {"margin": 0.2, "all methods": {"on_each_member's_sign": {"agree": 3, "disagree": 0}, "on_each_pair's_order": {"agree": 2, "disagree": 0, "too_close_to_tell": 1}}, "r²SCAN against r²SCAN+rVV10": {"on_each_member's_sign": {"agree": 3, "disagree": 0}, "on_each_pair's_order": {"agree": 2, "disagree": 0, "too_close_to_tell": 1}, "mean_difference": -0.9, "mean_absolute_difference_as_percent_of_the_mean_size": 5.1, "mean_absolute_difference_in_changes_between_members_as_percent_of_their_mean_size": 87.9}, "PBEsol against r²SCAN+rVV10": {"on_each_member's_sign": {"agree": 3, "disagree": 0}, "on_each_pair's_order": {"agree": 2, "disagree": 0, "too_close_to_tell": 1}, "mean_difference": -0.333, "mean_absolute_difference_as_percent_of_the_mean_size": 2.9, "mean_absolute_difference_in_changes_between_members_as_percent_of_their_mean_size": 51.5}, "LDA against r²SCAN+rVV10": {"on_each_member's_sign": {"agree": 2, "disagree": 0}, "on_each_pair's_order": {"agree": 1, "disagree": 0}, "mean_difference": -0.1, "mean_absolute_difference_as_percent_of_the_mean_size": 2.3, "mean_absolute_difference_in_changes_between_members_as_percent_of_their_mean_size": 100.0}}}]}